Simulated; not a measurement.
{"formula": "Th", "space_group": "Fm-3m", "property": "electron–phonon coupling and superconductivity", "method": {"name": "Harmonic phonons and their coupling to the electrons by linear response in PBEsol, with spin–orbit coupling, and then the isotropic Eliashberg equations, with an assumed μ* of 0.13, the conventional value (arXiv:cond-mat/9604124), which we take at the phonons' root mean square energy", "program": "dft", "known_error": "In our tests on 11 heavy superconductors it gave 0.4 to 3.4 times the measured transition temperatures, and typically 0.8 times."}, "notes": ["The mesh of phonons stands for a supercell 14 Å wide. The electrons' smearing of 0.4 eV, with which the phonons were calculated, can hide a weak charge-density wave. For the sums over the Fermi surface, the phonons and their coupling were interpolated onto a much denser mesh.", "Our own script gets the gap at 0 K, which is Δ and not 2Δ, from the isotropic transition by Mitrović's fit, the coherence length from that gap, and the penetration depth from λ and the plasma energy, as means over directions for a crystal without defects.", "It's in PBEsol since we don't run r²SCAN's linear response with spin–orbit coupling."], "caution": "Some of these results are doubtful; see the notes after them.", "values": {"electron_phonon_coupling_lambda": 0.48, "most_strongly_coupled_share_of_the_zone_that_gives_half_of_lambda_percent": 44, "superconducting_temperature_K": 0.58, "superconducting_temperature_at_other_mu_star_K": {"0.10": 1.0, "0.16": 0.27}, "superconducting_temperature_anisotropic_K": 0.63, "superconducting_temperature_by_mcmillans_formula_K": 0.64, "superconducting_temperature_by_allen_and_dynes_formula_K": 0.65, "superconducting_gap_meV": 0.088, "london_penetration_depth_nm": 36, "coherence_length_nm": 1000, "sommerfeld_coefficient_with_phonon_enhancement_mJ_per_K2_per_mol_of_formula_units": 4.3, "states_of_both_spins_at_fermi_level_per_eV_per_atom": 1.23, "plasma_energy_eV": 6.7, "root_mean_square_fermi_speed_1e6_m_per_s": 0.64, "coupling_weighted_logarithmic_mean_phonon_energy_meV": 9.5, "coupling_weighted_root_mean_square_phonon_energy_meV": 10, "lambda_times_mean_square_phonon_energy_meV2": 52, "phonon_energy_below_which_half_of_lambda_lies_meV": 9.5, "highest_phonon_energy_meV": 16}, "measured": ["The measured resistivity is 15.4 μΩ cm, at 295 K (quoted by Wikipedia).", "The measured superconducting critical temperature is 1.37 K (quoted by Kvashnin et al., arXiv:1711.00278, 2017).", "A measured resistivity includes scattering by defects, and in a magnet by spins.", "Measured: Sommerfeld coefficient 4.3 mJ/(K²·mol of atoms) (α).", "Measured: Sommerfeld coefficient 4.31 mJ/(K²·mol of atoms).", "Measured: superconducting temperature 1.368 K (A1).", "Measured: superconducting temperature 1.39 K (α (fcc), zero field).", "Measured: superconducting temperature 1.4 K."], "structure": {"cell": {"a": 5.04}, "sites": [["Th", "4a", 0, 0, 0]], "relaxed_in": "r²SCAN", "starting_structure": "a measured one from the Crystallography Open Database"}, "ground_state": {"method": "r²SCAN", "program": "dft", "energy_above_hull_meV_per_atom": 0, "magnetic_order": "none"}, "notes_on_the_results": {"notes": ["The values aren't for the structure given, but for the one to which it relaxes again in PBEsol without spin–orbit coupling, where its volume is 5.6% smaller.", "The anisotropic transition temperature is from equations that let the gap vary over the Fermi surface, and follow the density of states away from the Fermi level. At a quarter of that temperature, the middle 90% of the states at the Fermi level have gaps of 0.079 to 0.122 meV, a spread of 46% of their mean. With a transition under 1 K, that spread is unsure, and isn't among the values.", "With an eighth of the points on the mesh for the Fermi surface, λ comes out within 1%, and the transition within 0.1 K. The full mesh's density of states is within 3% of the converged one. The phonons' own mesh wasn't refined."]}, "run_times": {"this_property": ["PBEsol single point (1 atom, 7×7×7 k-mesh): 4 s on 4 vCPUs (Intel Xeon Platinum 8488C).", "PBEsol relaxation, 2 runs (1 atom, 4 steps): 4 s (14×14×14 k-mesh) and 4 s (19×19×19 k-mesh) on 4 vCPUs (Intel Xeon 6975P-C).", "PBEsol+SOC DFPT electron–phonon coupling with its ground state, Boltzmann resistivity and Eliashberg equations (1 atom, 12×12×12 k-mesh, 4×4×4 q-mesh, 34×34×34 fine k- and q-mesh): 4.6 min on 16 vCPUs (Intel Xeon).", "Together these used 74 vCPU-minutes."]}}